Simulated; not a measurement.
{"formula": "Ba2Nb2O7", "space_group": "Cmc2_1", "property": "surface energy and band edges", "of": {"face": "(0 1 0)", "termination": "O, with BaO at 0.29 Å beneath it as cut"}, "method": {"name": "r²SCAN on a slab, with HSE06 for the band edges that are marked so", "program": "dft", "known_error": "In our tests on ten faces, ionisation energies were on average 0.4 eV off in HSE06 and 0.8 in r²SCAN, and up to 1.1 and 1.7 too low (MgO), and seven faces' affinities 0.3 and 0.4 eV off on average, and up to 0.9 and 1.2; the surface energy is untested."}, "notes": ["The cut breaks 16.5 Ba–O (2.75 to 2.93 Å) bonds per nm², for the two new faces together.", "The slab is bare and stoichiometric. A learned potential (PET-OMat) chose its cut and starting positions, from which r²SCAN relaxed it, with its middle held. A reconstruction may have been missed.", "The remaining notes are on the crystal's structure and ground state.", "In a wide-gap oxide of Ti, V, Nb, Ta, Mo or W, the gap in r²SCAN is typically 0 to 15% below the measured edge of absorption, by our tests."], "caution": "Some of these results are doubtful; see the notes after them.", "structure": {"cell": {"a": 4.018, "b": 27.277, "c": 6.019}, "sites": [["Ba", "4a", 0, 0.0514, 0], ["Ba", "4a", 0, 0.2008, 0.4276], ["Nb", "4a", 0, 0.3364, 0.451], ["Nb", "4a", 0, 0.4389, 0.9934], ["O", "4a", 0, 0.0531, 0.5242], ["O", "4a", 0, 0.1527, 0.9833], ["O", "4a", 0, 0.2873, 0.6632], ["O", "4a", 0, 0.2968, 0.2116], ["O", "4a", 0, 0.3906, 0.7828], ["O", "4a", 0, 0.403, 0.2788], ["O", "4a", 0, 0.4941, 0.7899]], "relaxed_in": "r²SCAN", "starting_structure": "a guess, made by putting other elements into another crystal's structure, and relaxing or resizing it with learned potentials", "slab": {"atoms": 44, "thickness_A": 27.3, "surface_cell": {"a": 4.02, "b": 6.02, "gamma": 90.0}}}, "values": {"surface_energy_J_per_m2": 0.34, "ionisation_energy_eV": 6.85, "electron_affinity_eV": 3.58, "ionisation_energy_hse06_eV": 7.63, "electron_affinity_hse06_eV": 3.37, "gap_at_face_eV": 3.27, "tensile_surface_stress_averaged_over_directions_N_per_m": 0.7, "outer_atoms_move_out_from_slab_middle_A": {"O": -0.08}}, "ground_state": {"method": "r²SCAN", "program": "dft", "energy_above_hull_meV_per_atom": 10, "magnetic_order": "none"}, "notes_on_the_results": {"notes": ["The surface stress isn't converged with thickness: a thinner slab gives 1.0 N/m."]}, "run_times": {"this_property": ["The learned potential PET-OMat, first guess at the structure, which DFT may not use (22 atoms): 11 s on 4 vCPUs (AMD EPYC).", "The learned potential PET-OMat, screening and relaxations of candidate slabs, 5 runs: from 9 s (at most 128 atoms) to 6.2 min (at most 128 atoms, 12 faces) on 16 vCPUs, summing to 15 min.", "r²SCAN relaxation in a fixed cell, 6 runs (cell with vacuum): from 15 s (22 atoms, 12 k-points, 10 steps) to 3.0 min (198 atoms, 3 k-points, 10 steps) on 16 vCPUs (AMD EPYC), summing to 7.0 min.", "r²SCAN single point, 6 runs: from 12 s (22 atoms, 6 k-points, cell with vacuum) to 47 s (66 atoms, 2 k-points, cell with vacuum) on 4 vCPUs (AMD EPYC), summing to 2.6 min.", "r²SCAN single point, 6 runs (cell with vacuum): from 19 s (44 atoms, 20 k-points) to 1.7 min (198 atoms, 4 k-points) on 16 vCPUs (AMD EPYC), summing to 5.4 min.", "r²SCAN single point with band energies, 3 runs (cell with vacuum): from 39 s (44 atoms, 20 k-points, bands at 26 k-points) to 6.0 min (198 atoms, 4 k-points, bands at 10 k-points) on 16 vCPUs (AMD EPYC), summing to 9.3 min.", "r²SCAN single point with band energies, 2 runs (22 atoms, 36 k-points, bands at 1 k-point): 15 to 16 s each on 4 vCPUs (AMD EPYC).", "HSE06 single point, 4 runs: from 17 s (22 atoms, 6 k-points, cell with vacuum) to 3.3 min (132 atoms, 2 k-points, cell with vacuum) on 16 vCPUs (AMD EPYC), summing to 4.8 min.", "Together these used 11 vCPU-hours.", "These runs were for 3 cuts of its faces together."]}}